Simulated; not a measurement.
{"formula": "YScZn10", "space_group": "Pmmm", "property": "electric field gradients and quadrupole couplings", "method": {"name": "r²SCAN", "program": "dft", "known_error": "In our tests on 74 crystals, 83 quadrupole couplings of various elements lay typically 10% from the measured ones, and within 25% four times in five, though small ones can be far off."}, "notes": ["The gradients are for atoms at rest. Vzz is the tensor's principal value of largest size. A coupling is the size of eQVzz/h, for the isotope's tabulated quadrupole moment Q (Stone, IAEA, INDC(NDS)-0833, 2021). A site's number counts its element's sites in the structure's order."], "caution": "Some of these results are doubtful; see the notes after them.", "values": {"sites": {"Y": {"Vzz_1e21_V_per_m2": 1.95, "asymmetry": 0.3}, "Sc": {"Vzz_1e21_V_per_m2": 1.57, "asymmetry": 0.22, "Vzz_axis": "along a", "isotope": "45Sc", "quadrupole_coupling_size_MHz": 8.34, "highest_NQR_line_MHz": 1.78}, "Zn1": {"Vzz_1e21_V_per_m2": 0.41, "asymmetry": 0.72, "isotope": "67Zn", "quadrupole_coupling_size_MHz": 1.2, "highest_NQR_line_MHz": 0.334}, "Zn2": {"Vzz_1e21_V_per_m2": -1.24, "asymmetry": 0.26, "isotope": "67Zn", "quadrupole_coupling_size_MHz": 3.65, "highest_NQR_line_MHz": 1.08}, "Zn3": {"Vzz_1e21_V_per_m2": -2.74, "asymmetry": 0.12, "isotope": "67Zn", "quadrupole_coupling_size_MHz": 8.09, "highest_NQR_line_MHz": 2.42}, "Zn4": {"Vzz_1e21_V_per_m2": -2.98, "asymmetry": 0.08, "isotope": "67Zn", "quadrupole_coupling_size_MHz": 8.8, "highest_NQR_line_MHz": 2.64}, "Zn5": {"Vzz_1e21_V_per_m2": -0.37, "asymmetry": 0.69, "isotope": "67Zn", "quadrupole_coupling_size_MHz": 1.08, "highest_NQR_line_MHz": 0.301}}}, "structure": {"cell": {"a": 4.126, "b": 5.199, "c": 8.997}, "sites": [["Y", "1a", 0, 0, 0], ["Sc", "1g", 0, 0.5, 0.5], ["Zn", "1d", 0.5, 0, 0.5], ["Zn", "1f", 0.5, 0.5, 0], ["Zn", "2q", 0, 0, 0.3403], ["Zn", "2r", 0, 0.5, 0.1747], ["Zn", "4v", 0.5, 0.2508, 0.2529]], "relaxed_in": "r²SCAN", "starting_structure": "a calculated one from the Alexandria database"}, "ground_state": {"method": "r²SCAN", "program": "dft", "energy_above_hull_meV_per_atom": 24, "magnetic_order": "none"}, "notes_on_the_results": {"notes": ["At Y, Zn1, Zn2, Zn3, Zn4 and Zn5, a coarser mesh of k-points may change the gradient by up to a quarter, or by 0.04 × 10²¹ V/m² where it is small."]}, "run_times": {"this_property": ["r²SCAN single point with electric field gradients (12 atoms, 936 k-points): 18 s on 16 vCPUs (AMD EPYC).", "r²SCAN single point with electric field gradients (12 atoms, 448 k-points): 41 s on 4 vCPUs (AMD EPYC).", "Together these used 7.5 vCPU-minutes."]}}